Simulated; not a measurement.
{"formula": "Na3GaB4O9", "space_group": "P2_1/m", "property": "lattice thermal conductivity", "of": {"temperature_K": 600}, "method": {"name": "the phonons' Boltzmann equation with three-phonon, four-phonon and isotope scattering, and wave-like tunnelling between branches, on forces from r²SCAN", "program": "The DFT code, phono3py 4.13 and FourPhonon 1.3, with our own scripts for the force constants", "known_error": "In our test of r²SCAN near 300 K on 7 crystals with such strongly damped phonons, it was typically a factor of 1.4 from the measured value, and mostly too low."}, "notes": ["The conductivity is a mean over directions, for the perfect lattice as it is at 0 K, whether or not that survives to this temperature.", "The force constants were fitted to the forces in 70 randomly displaced supercells, with Born charges found by perturbation theory with r²SCAN.", "The strongest bonds set the cubic forces' share, which says little of a loosely held atom.", "The carriers' medians are weighted by the heat that each mode carries, and that of the free path needn't be the product of the other two. These medians follow whichever modes still carry the heat, so more scattering can raise them.", "Branches are counted from the lowest at each wavevector.", "The phonons' mesh has 175 wavevectors, and a listed mode's share of the heat is that of all its equivalent wavevectors together. The modes nearest Γ also stand for the longer waves that the mesh misses, so their shares, and those of the lowest frequencies, depend on the mesh. The four-phonon rates are sampled at random, so the lifetime and share of a mode that is scattered mostly that way can be far off.", "Tunnelling between branches is in the conductivity, and is left out of the shares of the heat and of the medians.", "An element's sites are numbered in the order in which the structure lists them.", "Wavevectors q are in the reciprocal axes of the conventional cell.", "The remaining notes are on the crystal's structure and ground state.", "The gap in r²SCAN is typically 20 to 30% too narrow, by our tests."], "caution": "Some of these results are doubtful; see the notes after them.", "structure": {"cell": {"a": 6.216, "b": 8.688, "c": 6.794, "beta": 99.28}, "sites": [["Na", "2e", 0.0767, 0.25, 0.0045], ["Na", "4f", 0.2477, 0.5332, 0.3231], ["Ga", "2e", 0.2925, 0.25, 0.6343], ["B", "2e", 0.484, 0.25, 0.2798], ["B", "2e", 0.6229, 0.25, 0.9719], ["B", "4f", 0.2541, 0.5446, 0.7804], ["O", "2e", 0.2824, 0.25, 0.3635], ["O", "2e", 0.4335, 0.25, 0.0656], ["O", "2e", 0.576, 0.25, 0.7586], ["O", "4f", 0.137, 0.0867, 0.72], ["O", "4f", 0.2346, 0.6106, 0.9602], ["O", "4f", 0.3839, 0.6081, 0.6553]], "relaxed_in": "r²SCAN", "starting_structure": "a measured one from the Crystallography Open Database"}, "values": {"conductivity_W_per_m_K": 1.8, "conductivity_by_axis_W_per_m_K": {"a": 1.3, "b": 2.0, "c": 2.0}, "principal_conductivities_W_per_m_K": [1.1, 2.0, 2.1], "isotopically_pure_conductivity_W_per_m_K": 1.8, "conductivity_in_100_nm_grains_W_per_m_K": 1.6, "conductivity_by_axis_within_one_100_nm_grain_W_per_m_K": {"a": 1.1, "b": 1.8, "c": 1.8}, "frequency_below_which_heat_is_carried_in_100_nm_grains_cm-1": {"50%": 63, "90%": 215}, "percent_of_heat_by_the_lowest_three_branches_in_100_nm_grains": 75, "lattice_thermal_diffusivity_mm2_per_s": 0.54, "isochoric_heat_capacity_MJ_per_m3_K": 3.25, "heat_carriers": {"median_free_path_nm": 11, "median_speed_km_per_s": 3.2, "median_lifetime_ps": 3.1, "percent_of_heat_capacity_that_carries_half_the_heat": 0.41}, "frequency_below_which_heat_is_carried_cm-1": {"50%": 59, "90%": 181}, "percent_of_heat_by_frequency_cm-1": {"0 to 50": 41, "50 to 100": 39, "100 to 150": 8, "150 to 200": 3, "200 to 250": 2, "250 to 300": 1, "300 to 350": 1, "350 to 400": 0, "400 to 450": 1, "over 450": 5}, "percent_of_heat_by_branch": {"1": 29, "2": 32, "3": 18, "4": 2, "5": 2, "6": 1, "7 to 102": 16}, "modes_that_carry_the_most_heat": [{"branch": 2, "at": "q = (1/7, 0, 0)", "equivalent_wavevectors": 2, "frequency_cm-1": 21, "speed_km_per_s": 2.7, "lifetime_ps": 34, "percent_of_heat": 4.3}, {"branch": 1, "at": "q = (0, 0, 1/5)", "equivalent_wavevectors": 2, "frequency_cm-1": 29, "speed_km_per_s": 3.1, "lifetime_ps": 16, "percent_of_heat": 3.7}, {"branch": 1, "at": "q = (0, 1/5, 0)", "equivalent_wavevectors": 2, "frequency_cm-1": 23, "speed_km_per_s": 3.2, "lifetime_ps": 17, "percent_of_heat": 3.1}, {"branch": 3, "at": "q = (0, 1/5, 0)", "equivalent_wavevectors": 2, "frequency_cm-1": 49, "speed_km_per_s": 5.7, "lifetime_ps": 5.4, "percent_of_heat": 3.1}, {"branch": 3, "at": "q = (0, 0, 1/5)", "equivalent_wavevectors": 2, "frequency_cm-1": 61, "speed_km_per_s": 6.1, "lifetime_ps": 3.3, "percent_of_heat": 3.0}, {"branch": 1, "at": "q = (0, 1/5, 1/5)", "equivalent_wavevectors": 4, "frequency_cm-1": 38, "speed_km_per_s": 3.3, "lifetime_ps": 7.1, "percent_of_heat": 2.8}, {"branch": 1, "at": "q = (1/7, 1/5, 0)", "equivalent_wavevectors": 4, "frequency_cm-1": 36, "speed_km_per_s": 3.3, "lifetime_ps": 8.0, "percent_of_heat": 2.7}, {"branch": 2, "at": "q = (0, 0, 1/5)", "equivalent_wavevectors": 2, "frequency_cm-1": 40, "speed_km_per_s": 3.9, "lifetime_ps": 7.7, "percent_of_heat": 2.7}], "heat_capacity_weighted_anharmonic_linewidth_percent_of_frequency": 5.3, "that_linewidth_without_four_phonon_scattering_percent": 3.5, "cubic_forces_at_classical_thermal_displacements_percent_of_harmonic": 18, "four_phonon_percent_of_heat_carrying_phonons_scattering": 17, "tunnelling_percent_of_conductivity": 31}, "ground_state": {"method": "r²SCAN", "program": "dft", "energy_above_hull_meV_per_atom": 0, "magnetic_order": "none"}, "notes_on_the_results": {"notes": ["The direction of the lowest principal value lies 14° from the normal to b and c.", "The conductivity would be 17% higher without four-phonon scattering, and unchanged in the relaxation-time approximation.", "Our own correction for the longest sound waves, which phono3py's mesh samples poorly, gives 14% of the conductivity.", "The grains' walls are taken to scatter every phonon. The conductivity in grains includes 0.55 W/(m K) of tunnelling, which was calculated again with the walls' scattering added to the modes' widths. The values by axis within one grain include tunnelling.", "Tunnelling isn't calculated again for the mean values without four-phonon scattering and with one isotope of each element, but is held at 0.55 W/(m K).", "By the fitted force constants, the lowest optical mode at Γ is 95 cm⁻¹, with 56% of its kinetic energy on Na (36% on Na1 and 20% on Na2), 25% on O (20% on O5) and 15% on Ga; and the lowest mode of the waves that double the cell, at q = (1/2, 0, 0), is 50 cm⁻¹, moving the atoms mostly along b, with 47% of its kinetic energy on O (12% on O6), 27% on Ga, 14% on B and 12% on Na (12% on Na2). A mode can be low because its atoms are heavy, so these shares needn't show which atom is held most loosely.", "At 600 K its phonons are strongly damped. Heat then also shifts their frequencies, which is left out, and can change the value by a third or more.", "A separate calculation of its harmonic spectrum, by frozen waves, found no imaginary mode at its own wavevectors."]}, "run_times": {"this_property": ["Drawing of randomly displaced supercells: 6 s on 4 vCPUs (AMD EPYC).", "r²SCAN single point, 74 runs: from 7 s (136 atoms, 2 k-points) to 31 s (170 atoms, 6 k-points) on 16 vCPUs, summing to 18 min.", "r²SCAN DFPT permittivity and Born charges with their ground state (34 atoms, 36 k-points, further k-points of its own for the field's response): 22 s on 16 vCPUs (AMD EPYC).", "phono3py and FourPhonon, phonon Boltzmann transport with three-phonon scattering and randomly sampled four-phonon processes, after a fit of force constants to given forces (34 atoms, 175 three-phonon q-points): 11 min on 16 vCPUs (AMD EPYC).", "Together these used 7.8 vCPU-hours."]}}